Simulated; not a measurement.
{"formula": "Ca5P3H", "space_group": "P6_3/mcm", "property": "refractive index and optical absorption", "method": {"name": "r²SCAN by independent particles, moved to HSE06's gap, without excitons, local fields, phonons or spin–orbit coupling", "program": "dft", "known_error": "In our tests on 54 crystals with direct gaps over 1.2 eV, it missed the refractive index measured below the gap by 3% on average, while Abbe numbers were about a quarter too high, and absorption near the edge was often only half the measured."}, "notes": ["The onsets share the error of HSE06's gap. In our tests on 150 semiconductors to which it gave 1 to 4 eV, HSE06 missed the measured gap by 0.3 eV on average, and was up to about 1 eV too narrow in ionic ones."], "caution": "Some of these results are doubtful; see the notes after them.", "structure": {"cell": {"a": 8.245, "c": 6.555}, "sites": [["Ca", "4d", "1/3", "2/3", 0], ["Ca", "6g", 0.2492, 0, 0.25], ["P", "6g", 0.6094, 0, 0.25], ["H", "2b", 0, 0, 0]], "relaxed_in": "r²SCAN", "starting_structure": "a calculated one from the Materials Project"}, "values": {"refractive_index_at_long_wavelengths": 2.78, "electronic_permittivity": 7.74, "refractive_index_at_589_nm": 3.25, "refractive_index_at_589_nm_by_polarisation": {"across c": 3.25, "along c": 3.26}, "birefringence_at_long_wavelengths": 0.055, "birefringence_at_589_nm": 0.005, "abbe_number": null, "onset_of_direct_absorption_at_1_per_μm_eV": 1.71, "onset_above_band_gap_eV": 0.38, "onset_of_direct_absorption_at_10_per_μm_eV": 2.72, "direct_absorption_at_589_nm_per_μm": 2.9, "efficiency_of_an_ideal_solar_cell_0.5_μm_thick_by_direct_absorption_percent": 22.7}, "ground_state": {"method": "r²SCAN", "program": "dft", "energy_above_hull_meV_per_atom": 0, "magnetic_order": "none"}, "notes_on_the_results": {"notes": ["Every transition is moved up by 0.27 eV, which makes the least direct gap 1.41 eV, as in HSE06. The band gap in HSE06 is 1.33 eV, and without phonons nothing is absorbed between the two.", "The transition across r²SCAN's least direct gap, at Γ, is weak: its Kane energy 2|p|²/m is 0.72 eV, as a mean over polarisations (0.00 across c and 2.2 along c). That is summed over the 2 transitions within about 0.03 eV of the lowest. The first transition at that point whose mean Kane energy is 1 eV or more lies 0.77 eV higher.", "Direct absorption that is under 1 per μm, but can still matter in a thick piece, begins at the least direct gap of 1.41 eV.", "Some polarisation reaches 1 per μm at 1.48 eV, and at 2.18 eV all of them do, a spread of 0.70 eV. By axis, it is first reached at 2.18 eV across c and 1.48 eV along c.", "Up to 8 eV, the mean ε₂, smoothed, has peaks of 12 at 3.3 eV, 13 at 4.1 eV and 7.1 at 5.9 eV.", "Light of 589 nm lies above the direct gap, so the index there is the real part of a complex one, which we haven't tested and which can change fast with the wavelength. The mean index rises by 0.3351 from 656 to 486 nm, for an Abbe number of 6.7, which doesn't count, since the crystal absorbs at or near those wavelengths.", "Sunlight (AM1.5G) offers 35.3 mA/cm² above the band gap of 1.33 eV, of which a film 500 nm thick on a mirror, with no reflection at its front, absorbs 24.2 by direct transitions. With only the radiative loss of a perfect absorber with that gap, a film's efficiency would be 22.7%.", "The remaining notes are on the crystal's structure and ground state.", "At its size, the gap in r²SCAN is typically 20 to 40% too narrow, by our tests, and can be under half the real one."]}, "run_times": {"this_property": ["HSE06 single point with band energies (18 atoms, 4×4×4 k-mesh, bands at 2 k-points): 33 s on 16 vCPUs (AMD EPYC).", "r²SCAN single point with independent-particle optics, 2 runs (18 atoms, 150 k-points): 33 s (1 k-point for the optics, 76 empty bands) and 6.6 min (123 empty bands) on 4 vCPUs (AMD EPYC).", "Together these used 37 vCPU-minutes."]}}